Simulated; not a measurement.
{"formula": "BaYAgSe3", "space_group": "Cmcm", "property": "Bader charges", "method": {"name": "r²SCAN+rVV10, with Bader's analysis of the density", "program": "our DFT code", "known_error": "In our tests on over 100 crystals, our DFT code's and VASP's mean charges of an element differed by 0.01 e in the median, and by about 0.3 e at most, in perchlorates, where our DFT code's match a calculation with all the electrons."}, "notes": ["Sites are numbered by element in the order of the structure's list, and are given only where an element's atoms differ by 0.05 e or more.", "A Bader charge is not an oxidation state: in a salt it's usually smaller, and in an alloy it also counts how the atoms share the space.", "Our own script averages the atoms' charges, and gives any maximum of the density on a bond between two like atoms of a non-metal or metalloid to those atoms.", "The remaining notes are on the crystal's structure and ground state.", "r²SCAN+rVV10 puts Cu's and Ag's filled d levels too high, so such a compound's gap is typically 0.6 to 1.1 eV too narrow, and can close."], "values": {"mean_charges_e": {"Ag": 0.12, "Ba": 1.46, "Y": 1.96, "Se": -1.18}, "charges_of_unlike_sites_e": {"Se1": -1.13, "Se2": -1.21}, "mean_basin_volumes_Å3": {"Ag": 20.2, "Ba": 26.8, "Y": 15.2, "Se": 32.6}}, "structure": {"cell": {"a": 4.252, "b": 14.1, "c": 10.679}, "sites": [["Ag", "4c", 0, 0.4683, 0.25], ["Ba", "4c", 0, 0.7504, 0.25], ["Y", "4a", 0, 0, 0], ["Se", "4c", 0, 0.0787, 0.25], ["Se", "8f", 0, 0.3629, 0.0494]], "relaxed_in": "r²SCAN+rVV10", "starting_structure": "a measured one from the Crystallography Open Database"}, "ground_state": {"method": "r²SCAN+rVV10", "program": "our DFT code", "energy_above_hull_meV_per_atom": 0, "magnetic_order": "none"}, "run_times": {"this_property": ["Our DFT code, r²SCAN+rVV10 single point with Bader charges (12 atoms, 144 k-points): 23 s on 4 vCPUs (AMD EPYC)."]}}